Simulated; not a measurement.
{"title": "SiH₂* → Si* + H₂(g), bridging neighbouring atoms of two dimers in one row (Ge and Ge) on Si(001)-2×1, with its top layer of Ge", "sort": "elimination from an adsorbed fragment", "process": "epitaxy on Si from the vapour, or its doping, pretreatment or contamination", "equation": "SiH₂* → Si* + H₂(g)", "surface": "Si(001)-2×1, with its top layer of Ge: rows of dimers, eight to a cell. It is clean but for the reacting site. The site is neighbouring atoms of two dimers in one row (Ge and Ge), which the group bridges. In the equation, * marks a group on the surface.", "series": [{"series": "elimination from an adsorbed fragment, as the top layers change (reaction: SiH₂* → Si* + H₂(g); crystal: Si; face: (001)-2×1; cover of the other sites: none; site: neighbouring atoms of two dimers in one row, bridged)", "what_changes": "the top layers", "here": "with its top layer of Ge, bridging neighbouring atoms of two dimers in one row (Ge and Ge)"}, {"series": "elimination from an adsorbed fragment, as the site changes (reaction: SiH₂* → Si* + H₂(g); crystal: Si; face: (001)-2×1; cover of the other sites: none; top layers: with its top layer of Ge)", "what_changes": "the site", "here": "bridging neighbouring atoms of two dimers in one row (Ge and Ge)"}, {"series": "elimination from an adsorbed fragment, as the reaction changes (crystal: Si; face: (001)-2×1; cover of the other sites: none; top layers: with its top layer of Ge; bridging neighbouring atoms of two dimers in one row (Ge and Ge))", "what_changes": "the reaction", "here": "SiH₂* → Si* + H₂(g)"}, {"series": "elimination from an adsorbed fragment, as the cover of the other sites changes (reaction: SiH₂* → Si* + H₂(g); crystal: Si; face: (001)-2×1; top layers: with its top layer of Ge; bridging neighbouring atoms of two dimers in one row (Ge and Ge))", "what_changes": "the cover of the other sites", "here": "none"}], "method": {"slab": "The slab has 7 atomic layers, and was built at the bulk's r²SCAN+rVV10 lattice constants. Its lowest two layers are held, as is the underside's ending of H. The top's reconstruction and cover were chosen, and weren't tested against others. For this record DFT relaxed all but the 64 held atoms of the slab's 147 (Ge₁₆Si₉₇H₃₄), in a periodic cell of 15.37 by 15.37 Å at 90° (2.36 nm²) that is 27.5 Å high.", "dft": "Plane-wave PAW DFT in our DFT code, with a cutoff of 510 eV (around which the plane waves fade out), the single k-point (0.25, 0.25), Gaussian smearing of 0.02 eV and a dipole correction. Each gas is one molecule in a box, at the same cutoff. Structures were converged on r²SCAN+rVV10's own forces, to 0.03 eV/Å unless a doubt says otherwise, by our optimiser, in which a learned potential only chooses the next point. Each energy is then a single point with a search for lower electronic states, magnetic ones included. The values in HSE06-D3(BJ), rev-vdW-DF2 and RPBE are such single points on r²SCAN+rVV10's structures, and not those methods' own minima or saddles. RPBE has no dispersion term, so can put a state that dispersion binds, as it does a large adsorbed molecule, far too high.", "search": "Paths were searched with the potential PET-MAD (PET-MAD-S 1.6, learned from r²SCAN without spin), with D3(BJ) added. From 2 choices of reacting atoms it relaxed 105 poses with the bonds half made, tried to climb from 11 of them to saddles, and drove the bonds from 10 other starts, and found 21 paths, repeats included. 4 of the lowest paths were then tried in DFT. The record gives one that runs downhill from the gas if there is one, and otherwise the lowest, preferring those without side reactions. Each saddle has a negative curvature in DFT, and was followed down on both sides. A lower path, or another reaction altogether, may exist.", "zero_point_terms": "They are harmonic, from the vibrations of 5 atoms at and around the reacting bonds, with all the others held. Each is for r²SCAN+rVV10's own states, and needn't suit a method whose value is between others. "}, "known_errors": ["This sort of step hasn't been checked against measurements. Where 17 of our saddles' energies from the gas were set against experiments, mostly for small molecules on silicon and metals, r²SCAN+rVV10 was off by 0.38 eV on average (70% of their mean size), and too low in 16. On the same structures the error was 0.30 eV (55%) in rev-vdW-DF2, 0.28 eV (51%) in RPBE.", "In 94 random steps of this kind, a second search with two to four times the tries found a path more than 0.1 eV lower, or one with no barrier, in 6, where barriers averaged 1.0 eV. Six slower ones hadn't ended, and neither search can find a mechanism that wasn't among its routes.", "On our structures, mostly of non-metals, VASP's single points repeated 133 of r²SCAN+rVV10's barriers to 0.008 eV on average (1% of their mean size), and 159 reaction energies to 0.012 eV (1%). A finer k-mesh moved such values by under 0.01 eV on average (under 1%), and by 0.17 eV at most.", "Energies are electronic ones, extrapolated to no smearing, with no zero-point, thermal or entropy terms and no spin–orbit coupling. They hold for this slab and coverage, and the slab's size wasn't varied for this case."], "doubts": ["Some of these results are doubtful; see the notes after them."], "reacting_bonds": {"site_and_mechanism": "the group's H leaves with one of its own H atoms", "bonds_to_form": ["H146–H147"], "bonds_to_break": ["Si145–H146", "Si145–H147"]}, "outcome": "One saddle was found on the path.", "values": [{"quantity": "barrier", "definition": "The energy of the saddle less that of the surface before the step.", "eV": {"r²SCAN+rVV10": 1.96, "HSE06-D3(BJ)": 1.99, "rev-vdW-DF2": 1.83, "RPBE": 1.84}, "agreement": "The slab's 3 methods with dispersion span 0.16 eV, or 8% of r²SCAN+rVV10's value.", "zero_point_term_to_add_eV": {"r²SCAN+rVV10": -0.12}}, {"quantity": "reverse barrier", "definition": "The energy of the saddle less that of the path's end.", "eV": {"r²SCAN+rVV10": 0.88, "HSE06-D3(BJ)": 0.92, "rev-vdW-DF2": 0.99, "RPBE": 1.05}, "agreement": "The slab's 3 methods with dispersion span 0.11 eV, or 12% of r²SCAN+rVV10's value.", "zero_point_term_to_add_eV": {"r²SCAN+rVV10": -0.01}}, {"quantity": "reaction energy", "definition": "The energy of the products apart less that of the surface before the step. It's negative where the step releases energy. The surface after was relaxed from this path's end, and may not be in its lowest form.", "eV": {"r²SCAN+rVV10": 1.09, "HSE06-D3(BJ)": 1.1, "rev-vdW-DF2": 0.86, "RPBE": 0.78}, "agreement": "The slab's 3 methods with dispersion agree on the sign, and span 0.24 eV, or 22% of r²SCAN+rVV10's value. RPBE, without dispersion, has the same sign as r²SCAN+rVV10.", "zero_point_term_to_add_eV": {"r²SCAN+rVV10": -0.15}}, {"quantity": "reaction energy before anything leaves", "definition": "The energy of the path's end less that of the surface before the step.", "eV": {"r²SCAN+rVV10": 1.08, "HSE06-D3(BJ)": 1.07, "rev-vdW-DF2": 0.84, "RPBE": 0.79}, "agreement": "The slab's 3 methods with dispersion agree on the sign, and span 0.24 eV, or 22% of r²SCAN+rVV10's value. RPBE, without dispersion, has the same sign as r²SCAN+rVV10.", "zero_point_term_to_add_eV": {"r²SCAN+rVV10": -0.11}}, {"quantity": "desorption energy of what leaves", "definition": "The energy of the products apart less that of the path's end. It includes the surface's relaxation afterwards, and no barrier to it was searched for.", "eV": {"r²SCAN+rVV10": 0.01, "HSE06-D3(BJ)": 0.03, "rev-vdW-DF2": 0.02, "RPBE": -0.01}, "agreement": "The slab's 3 methods with dispersion agree on the sign, and span 0.02 eV.", "zero_point_term_to_add_eV": {"r²SCAN+rVV10": -0.04}}], "rate_constants": {"about": "log₁₀ of rates in s⁻¹ over one saddle at one site, by harmonic transition-state theory. Each takes its method's energies, and r²SCAN+rVV10's quantum vibrations of the atoms that the zero-point terms cover, with those under 50 cm⁻¹ raised to that. The spread is that of the methods with dispersion. It isn't the whole error, since tunnelling, other paths, anharmonic motion and the other atoms' entropy are left out. None is given where a barrier is too low for the theory, or from a molecule that the method binds by under 3kT. They haven't been checked against measurements, and aren't rates of growth or etching.", "tables": [{"of": "From the surface before the step over the saddle.", "rates": [{"celsius": 400, "log10_per_second": {"r²SCAN+rVV10": -0.4, "HSE06-D3(BJ)": -0.6, "rev-vdW-DF2": 0.6, "RPBE": 0.5}, "spread_in_decades": 1.2}, {"celsius": 600, "log10_per_second": {"r²SCAN+rVV10": 2.9, "HSE06-D3(BJ)": 2.7, "rev-vdW-DF2": 3.6, "RPBE": 3.5}, "spread_in_decades": 0.9}, {"celsius": 800, "log10_per_second": {"r²SCAN+rVV10": 4.9, "HSE06-D3(BJ)": 4.8, "rev-vdW-DF2": 5.5, "RPBE": 5.5}, "spread_in_decades": 0.7}, {"celsius": 1000, "log10_per_second": {"r²SCAN+rVV10": 6.3, "HSE06-D3(BJ)": 6.2, "rev-vdW-DF2": 6.9, "RPBE": 6.8}, "spread_in_decades": 0.7}]}]}, "states": {"about": "All of these are r²SCAN+rVV10's, unless a key names another method. An atom's number is its place in the cell, and a bonded neighbour is any atom within about 1.3 times the sum of the covalent radii, which at a saddle can be a mere contact. Energies count from the surface before the step, with any arriving gas far away. An imaginary wavenumber is from DFT's curvature along a direction that the optimiser's model gave, so its size is a lower limit. Stiff vibrations are the harmonic ones above 1300 cm⁻¹, of the atoms around the reacting bonds alone. Bader's charges are left out where their basins were doubtful, and on a slab with covalent bonds between like atoms, where their signs can mislead. Löwdin's are on another scale, and are too positive by the electrons that their orbitals miss, as their mean shows. A slab's gap and edges are those of the whole thin slab at its k-points, surface states and underside included, so they aren't the material's own. Those points omit Γ, so they can overstate even the slab's gap, and serve only to compare states. Where a molecule has no bound empty level, its LUMO is a state of its box. The dipole is the whole cell's, and is positive where its positive end is on top.", "in_order": [{"state": "the surface before the step", "is": "a minimum", "energy_eV": 0.0, "lengths_Å": {"H146–H147": 2.41, "Si145–H146": 1.49, "Si145–H147": 1.49}, "stiff_vibrations_per_cm": [2150, 2176], "bonded_neighbours_Å": {"Si145": "H147 1.49, H146 1.49, Ge15 2.44, Ge11 2.46", "H146": "Si145 1.49", "H147": "Si145 1.49"}, "loewdin_charges_e": {"Si145": 0.4, "H146": -0.07, "H147": -0.06, "mean of all atoms": 0.04}, "gap_eV": {"r²SCAN+rVV10": 0.77, "HSE06-D3(BJ)": 1.13}, "band_edges_from_the_vacuum_eV": {"r²SCAN+rVV10": {"highest_filled": -5.2, "lowest_empty": -4.42}, "HSE06-D3(BJ)": {"highest_filled": -5.32, "lowest_empty": -4.18}}, "dipole_e_Å": 0.0}, {"state": "the path's start", "is": "a minimum", "energy_eV": 0.0, "lengths_Å": {"H146–H147": 2.41, "Si145–H146": 1.49, "Si145–H147": 1.49}, "stiff_vibrations_per_cm": [2150, 2176], "bonded_neighbours_Å": {"Si145": "H147 1.49, H146 1.49, Ge15 2.44, Ge11 2.46", "H146": "Si145 1.49", "H147": "Si145 1.49"}, "loewdin_charges_e": {"Si145": 0.4, "H146": -0.07, "H147": -0.06, "mean of all atoms": 0.04}, "gap_eV": {"r²SCAN+rVV10": 0.77, "HSE06-D3(BJ)": 1.13}, "dipole_e_Å": 0.0}, {"state": "the saddle", "is": "a saddle", "energy_eV": 1.96, "lengths_Å": {"H146–H147": 1.08, "Si145–H146": 1.59, "Si145–H147": 1.64}, "angles_deg": {"Si145–H146–H147": 73, "Si145–H147–H146": 68}, "imaginary_wavenumber_per_cm": 1018, "stiff_vibrations_per_cm": [1707, 1847], "bonded_neighbours_Å": {"Si145": "H146 1.59, H147 1.64, Ge11 2.48, Ge15 2.51", "H146": "Si145 1.59", "H147": "Si145 1.64"}, "loewdin_charges_e": {"Si145": 0.07, "H146": 0.07, "H147": 0.12, "mean of all atoms": 0.04}, "gap_eV": {"r²SCAN+rVV10": 0.78, "HSE06-D3(BJ)": 1.14}, "dipole_e_Å": 0.05}, {"state": "the path's end", "is": "a minimum", "energy_eV": 1.08, "lengths_Å": {"H146–H147": 0.74, "Si145–H146": 3.62, "Si145–H147": 3.47}, "stiff_vibrations_per_cm": [4414], "bonded_neighbours_Å": {"Si145": "Si27 2.40, Ge15 2.40, Ge11 2.47", "H146": "H147 0.74", "H147": "H146 0.74"}, "loewdin_charges_e": {"Si145": 0.08, "H146": 0.04, "H147": 0.04, "mean of all atoms": 0.04}, "gap_eV": {"r²SCAN+rVV10": 0.69, "HSE06-D3(BJ)": 1.05}, "dipole_e_Å": -0.05, "other_bonds_since_the_reactants": "Si27–Si145 formed"}, {"state": "the surface after the step", "is": "a minimum", "bonded_neighbours_Å": {"Si145": "Si27 2.39, Ge15 2.40, Ge11 2.47"}, "loewdin_charges_e": {"Si145": 0.08, "mean of all atoms": 0.04}, "gap_eV": {"r²SCAN+rVV10": 0.69, "HSE06-D3(BJ)": 1.05}, "band_edges_from_the_vacuum_eV": {"r²SCAN+rVV10": {"highest_filled": -5.17, "lowest_empty": -4.48}, "HSE06-D3(BJ)": {"highest_filled": -5.28, "lowest_empty": -4.24}}, "dipole_e_Å": -0.07, "other_bonds_since_the_reactants": "Si27–Si145 formed"}, {"state": "the leaving gas", "is": "a molecule of H₂", "lengths_Å": {"H146–H147": 0.74}, "stiff_vibrations_per_cm": [4428], "bonded_neighbours_Å": {"H146": "H147 0.74", "H147": "H146 0.74"}, "loewdin_charges_e": {"H146": 0.04, "H147": 0.04, "mean of all atoms": 0.04}, "homo_lumo_gap_eV": {"r²SCAN+rVV10": 10.91, "HSE06-D3(BJ)": 11.49}}]}, "structures": {"about": "Positions in Å of the reacting groups and the atoms that hold them, with the vacuum along +z. The slab is periodic in its plane, so two bonded atoms may be printed a cell apart. The minima and saddles are r²SCAN+rVV10's.", "the path's start": "Ge11 8.29 7.88 15.04; Ge15 8.43 11.36 15.03; Si27 7.84 9.64 13.47; Si145 7.55 9.66 16.56; H146 6.07 9.57 16.50; H147 7.97 9.57 17.98", "the saddle": "Ge11 8.28 7.88 15.04; Ge15 8.44 11.35 15.01; Si27 7.85 9.63 13.46; Si145 7.36 9.65 16.52; H146 8.13 9.54 17.90; H147 8.88 9.68 17.13", "the path's end": "Ge11 8.34 7.78 15.22; Ge15 8.55 11.43 15.08; Si27 7.71 9.55 13.58; Si145 7.01 9.77 15.86; H146 7.01 9.82 19.48; H147 7.68 10.04 19.26"}, "notes_on_the_results": {"doubts": ["The search met a form of the surface 0.20 eV below the one that it began from, and energies count from the lower. A state that doesn't share that form may be too high by about as much."]}, "run_times": ["relaxations with the learned potential PET-MAD and D3(BJ) (147 atoms): 40 s on 8 vCPUs (AMD EPYC).", "r²SCAN+rVV10 relaxation in our DFT code, with the learned potential PET-MAD choosing the steps, 3 runs (145 to 147 atoms): 63 to 117 s each on 16 vCPUs (AMD EPYC, Intel Xeon).", "r²SCAN+rVV10 single point in our DFT code, with a search for lower electronic states, 7 runs (145 to 147 atoms): 176 to 458 s each on 16 vCPUs (AMD EPYC).", "search for the step's paths with the learned potential PET-MAD and D3(BJ) (147 atoms): 3,088 s on 16 vCPUs (AMD EPYC).", "r²SCAN+rVV10 search for saddles and their ends in our DFT code, with the learned potential PET-MAD choosing the steps (147 atoms): 2,448 s on 16 vCPUs (AMD EPYC).", "r²SCAN+rVV10 relaxation of a molecule in our DFT code, with the learned potential PET-MAD choosing the steps (2 atoms): 26 s on 8 vCPUs (AMD EPYC).", "r²SCAN+rVV10 single point of a molecule in our DFT code, with a search for lower electronic states (2 atoms): 23 s on 8 vCPUs (AMD EPYC).", "rev-vdW-DF2 single point of a molecule in our DFT code, with a search for lower electronic states (2 atoms): 15 s on 8 vCPUs (AMD EPYC).", "RPBE single point of a molecule in our DFT code, with a search for lower electronic states (2 atoms): 9 s on 8 vCPUs (AMD EPYC).", "HSE06-D3(BJ) single point of a molecule in our DFT code, with a search for lower electronic states (2 atoms): 13 s on 8 vCPUs (AMD EPYC).", "rev-vdW-DF2 single point in our DFT code, with a search for lower electronic states (147 atoms): 101 s on 16 vCPUs (AMD EPYC).", "RPBE single point in our DFT code, with a search for lower electronic states (147 atoms): 74 s on 16 vCPUs (AMD EPYC).", "HSE06-D3(BJ) single point in our DFT code, with a search for lower electronic states (147 atoms): 26 s on one H200.", "rev-vdW-DF2 single points on 4 structures in our DFT code, with a search for lower electronic states (147 atoms): 456 s on 16 vCPUs (AMD EPYC).", "RPBE single points on 4 structures in our DFT code, with a search for lower electronic states (147 atoms): 325 s on 16 vCPUs (AMD EPYC).", "HSE06-D3(BJ) single points on 4 structures in our DFT code, with a search for lower electronic states (147 atoms): 93 s on one H200.", "r²SCAN+rVV10 force constants by finite differences in our DFT code, 5 runs (145 to 147 atoms): 243 to 565 s each on 16 vCPUs (AMD EPYC).", "r²SCAN+rVV10 force constants by finite differences in our DFT code (2 atoms): 32 s on 8 vCPUs (AMD EPYC)."]}